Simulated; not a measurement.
{"property": "core-level binding energies and their shifts (XPS)", "surface": "bare TiN(100)", "species": "CF (carbon monofluoride), adsorbed whole. Its C is bonded to 1 N and 2 Ti of the surface, in a hollow with no atom of the next layer beneath it.", "structure_from": "r²SCAN+rVV10 in our DFT code relaxed it, after a search with a learned potential. It's the lowest structure found in which the adsorbate stays whole, but the search also met a lower product of a reaction. In that functional it lies at -3.50 eV from the clean slab and the free adsorbate.", "series": ["Core levels after adsorption of CFx on bare TiN(100), changing the number of F", "Core levels after adsorption of CF on the metals, nitrides and oxides that meet in selective deposition, changing the surface"], "slab": "The slab was cut from the bulk crystal, with 4 atomic layers. The lowest 2 are held at the bulk's places. Here its cell has 52 Ti, 52 N, C and F in all, on 1.16 nm², which makes 0.86 of the added species per nm².", "definition": "A binding energy is the energy that takes one electron out of that atom's core shell, with the other electrons relaxed and the nuclei held, as in the main line of an X-ray photoelectron spectrum (XPS). It counts from the Fermi level. For a shift from a gas, the clean face's work function is added. A shift is this line less the other, so that a positive one is a higher binding energy. Its initial-state part is the change in the depth of the shell's Kohn–Sham level without a hole, and its final-state part is the rest, which is negative where the hole is better screened. Satellites, multiplets and vibrations are left out.", "method": "Plane-wave PAW DFT in VASP 6.6.1, in r²SCAN, RPBE and PBEsol, all on that one structure, with a cutoff of 450 eV, real-space projectors, Gaussian smearing of 0.15 eV, a Γ-centred 3×3 mesh, and the Coulomb kernel cut off across the vacuum. The PAW files are Ti_sv, N_GW, C and F. Each energy is the difference of two self-consistent total energies, with and without the hole (ΔSCF). The hole is spherical and has no spin, and the rest of the core is frozen. The runs have no spin. The electron goes to the Fermi level. Our own classical correction, for a charge and its mirror image with the calculated dipole, takes out the repulsion of the hole's periodic images. Charges are Bader's, from critic2, and count the hole's own. They're only a rough guide to a shift, since a hole makes its atom's basin swell, and the border between two atoms of one element moves easily. So a species' gain of Bader electrons overstates what the hole draws from the slab, most of all where its atom is bonded to the surface. A bond here is a distance within about 0.4 Å of the sum of two covalent radii.", "scale": "The calculation gives only differences, so each functional is made to match one measured line of each element, which no shift depends on: C 1s at 290.84 eV in CH4 gas (as given by Wang and Chong, 2025); F 1s at 694.31 eV in HF gas (as given by Beach, 1985); Ti 2p3/2 at 453.8 eV from the Fermi level in titanium (as given by the X-Ray Data Booklet); N 1s at 405.52 eV in NH3 gas (as given by Jana and Herbert, 2023).", "known_errors": "Our lab check was on faces of metals, clean and with atoms or small molecules. r²SCAN missed 19 measured shifts of the substrate's own top atoms by 0.07 eV on average, or 20% of their mean size (RPBE by 0.06 eV and PBEsol by 0.06 eV), and by 0.1 at most, and had the right sign in 15 of the 15 of 0.2 eV or more. It missed 34 binding energies by 0.20 eV on average, or 0.05% (RPBE by 0.26 eV and PBEsol by 0.27 eV), and by 0.7 at most. In a change of those from one species or surface to another it missed by 0.29 eV, or 23% of the changes' mean size. That met our own marks. It had no case like this one, with such a species on this sort of substrate, so these values' errors may be larger. The scale of Ti is set in a metallic crystal, and carries over to other materials less well. On such scales r²SCAN's binding energies of gases were off from measurements by -0.1 to +0.1 eV for Sn, -1.2 to -0.3 eV for Ti, -1.1 to -0.3 eV for Cr, +0.3 to +0.4 eV for Fe and +0.2 to +0.9 eV for Co (at most 0.3%), and no other element was tested. A distance between such a line and another element's has that error too, and shifts between like compounds should be surer. On the molecules by which we chose the PAW files, r²SCAN's shifts differed on average from those of all-electron PySCF, whose whole core relaxes, by 0.05 eV for C (1%; 10 molecules; 0.03 eV in the final-state part alone), 0.03 eV for F (3%; 8 molecules; 0.01 eV in the final-state part alone), 0.09 eV for Ti (3%; 3 molecules; 0.10 eV in the final-state part alone) and 0.04 eV for N (1%; 8 molecules; 0.02 eV in the final-state part alone). In tests on Al, Cu or Ru, a line moved by 0.02 eV on average and 0.07 at most with the holes twice as far apart, at the same coverage (6 holes, in PBEsol); by 0.01 eV on average and 0.02 at most with a finer k-mesh (6 holes, in PBEsol); by 0.04 eV on average and 0.14 at most with a cutoff of 600 eV and exact projectors (6 holes, in r²SCAN). At the top of a tall species the holes' distance moved one by 0.11 eV. No thicker slab of a metal was tested. No shift of a surface species from a free molecule was checked against measurements, and such a one also has the error of the face's vacuum level. The lines are for this coverage, and include the field of the species in the other cells. In three PBEsol tests outside metals, a quarter of the coverage moved a line by 0.14 to 0.37 eV, or 14 to 27% of the species' change to the vacuum level. A line also depends on its structure: bonds 0.02 Å shorter moved one molecule's Hf 4f by 0.22 eV.", "substrate": {"about": "Its own lines are of a hole in a supercell of 128 atoms of the bulk crystal, at the slab's calculated lattice. The scales' crystals have lattices of their own, so even a pure metal's line can differ a little from the one that sets its scale.", "binding_energy_eV": {"Ti 2p3/2": {"r²SCAN": 454.73, "RPBE": 454.75, "PBEsol": 454.76}, "N 1s": {"r²SCAN": 397.22, "RPBE": 397.22, "PBEsol": 397.43}}, "clean_face's_work_function_eV": {"r²SCAN": 2.71, "RPBE": 2.63, "PBEsol": 2.91}, "work_function_with_the_species_in_r²SCAN_eV": 3.27}, "lines": [{"line": "C 1s", "atom": "C1", "which_is": "C in CF, bonded to F, and to N and 2 Ti of the surface", "atoms_like_it_with_itself": 1, "bond_lengths_ang": {"F": [1.43], "surface N": [1.38], "surface Ti": [2.18, 2.18]}, "height_over_the_clean_face's_outermost_heavy_atom_ang": 1.2, "binding_energy_eV": {"r²SCAN": 284.97, "RPBE": 284.92, "PBEsol": 285.12}, "shifts": [{"from": "free CH4's C bonded to 4 H", "eV": {"r²SCAN": -3.17, "RPBE": -3.29, "PBEsol": -2.81}, "initial-state_part_in_r²SCAN_eV": 1.63, "final-state_part_in_r²SCAN_eV": -4.8}], "in_r²SCAN": {"bader_charge_without_and_with_the_hole_e": [0.4, -0.26], "species'_gain_of_bader_electrons_with_the_hole": 1.4, "correction_for_the_hole's_images_already_included_eV": 0.0}}, {"line": "F 1s", "atom": "F2", "which_is": "F in CF, bonded to C", "atoms_like_it_with_itself": 1, "bond_lengths_ang": {"C": [1.43]}, "height_over_the_clean_face's_outermost_heavy_atom_ang": 2.2, "binding_energy_eV": {"r²SCAN": 685.53, "RPBE": 685.48, "PBEsol": 685.53}, "shifts": [{"from": "free HF's F bonded to H", "eV": {"r²SCAN": -6.07, "RPBE": -6.2, "PBEsol": -5.88}, "initial-state_part_in_r²SCAN_eV": -1.0, "final-state_part_in_r²SCAN_eV": -5.07}], "in_r²SCAN": {"bader_charge_without_and_with_the_hole_e": [-0.7, -0.03], "species'_gain_of_bader_electrons_with_the_hole": 0.67, "correction_for_the_hole's_images_already_included_eV": -0.03}}, {"line": "Ti 2p3/2", "atom": "Ti3", "which_is": "surface Ti bonded to 5 N, and to C of the species", "atoms_like_it_with_itself": 2, "bond_lengths_ang": {"N": [2.04, 2.07, 2.11, 2.17, 2.21], "species C": [2.18]}, "height_over_the_clean_face's_outermost_heavy_atom_ang": -0.1, "binding_energy_eV": {"r²SCAN": 454.85, "RPBE": 454.82, "PBEsol": 454.8}, "shifts": [{"from": "the substrate's own line", "eV": {"r²SCAN": 0.12, "RPBE": 0.07, "PBEsol": 0.05}, "initial-state_part_in_r²SCAN_eV": 0.09, "final-state_part_in_r²SCAN_eV": 0.03}], "in_r²SCAN": {"bader_charge_without_and_with_the_hole_e": [1.82, 1.46], "correction_for_the_hole's_images_already_included_eV": 0.0}}, {"line": "N 1s", "atom": "N4", "which_is": "surface N bonded to 5 Ti, and to C of the species", "atoms_like_it_with_itself": 1, "bond_lengths_ang": {"Ti": [2.07, 2.2, 2.21, 2.21, 2.21], "species C": [1.38]}, "height_over_the_clean_face's_outermost_heavy_atom_ang": -0.1, "binding_energy_eV": {"r²SCAN": 397.98, "RPBE": 397.97, "PBEsol": 398.18}, "shifts": [{"from": "the substrate's own line", "eV": {"r²SCAN": 0.77, "RPBE": 0.75, "PBEsol": 0.75}, "initial-state_part_in_r²SCAN_eV": 0.49, "final-state_part_in_r²SCAN_eV": 0.28}], "in_r²SCAN": {"bader_charge_without_and_with_the_hole_e": [-1.69, -1.44], "correction_for_the_hole's_images_already_included_eV": 0.0}}], "agreement_of_the_functionals": {"shifts_whose_sign_they_agree_on": 3, "shifts_whose_sign_they_disagree_on": 0, "other_shifts_within_0.1_eV_of_zero_in_one_or_more": 1, "their_mean_span": "0.23 eV, or 9% of the shifts' mean size"}, "clean_face's_top_atoms'_binding_energies_in_r²SCAN_eV": ["N bonded to 5 Ti, 0.0 Å deep: 396.83", "Ti bonded to 5 N, 0.2 Å deep: 454.80", "N bonded to 6 Ti, 2.2 Å deep: 397.44", "Ti bonded to 6 N, 2.2 Å deep: 454.55"], "structure": {"about": "In Å, with z along the outward normal. The atoms with lines are numbered, and the rest of the species and the slab's nearest atoms follow.", "cell_ang": [[10.77, 0.0, 0.0], [0.0, 10.77, 0.0], [0.0, 0.0, 19.0]], "atoms": ["C1 0.00 0.00 0.00", "F2 0.80 -0.53 1.06", "Ti3 0.08 1.81 -1.21", "N4 0.53 -0.36 -1.23", "N -0.34 3.80 -1.15", "Ti 0.48 -0.32 -3.29", "N 0.09 1.74 -3.28", "N 2.16 2.14 -1.17", "N -2.04 1.35 -1.25", "Ti -1.64 -0.76 -1.21", "Ti 2.69 0.08 -1.32", "Ti 0.94 -2.53 -1.32", "N 2.57 0.08 -3.31", "Ti 1.75 4.23 -1.32", "Ti -0.33 3.80 -3.34", "N 0.91 -2.41 -3.31", "Ti -2.42 3.40 -1.33", "N 2.99 -2.00 -1.17", "Ti 2.15 2.14 -3.32", "N -1.57 -0.75 -3.28", "N -1.15 -2.83 -1.16", "Ti -1.97 1.31 -3.33"]}, "run_times": ["the ground state of a slab in VASP, in PBEsol and then RPBE and then r²SCAN (106 atoms): 1,820 s on 16 vCPUs (Intel Xeon).", "a core hole of a slab in VASP, in PBEsol and then RPBE and then r²SCAN, 4 runs (106 atoms): 1,872 to 2,931 s each on 16 vCPUs (AMD EPYC, Intel Xeon)."]}